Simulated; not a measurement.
{"formula": "YMgGa2", "space_group": "P4/mmm", "property": "Bader charges", "method": {"name": "r²SCAN, with Bader's analysis of the density", "program": "our DFT code", "known_error": "In our tests on over 100 crystals, our DFT code's and VASP's mean charges of an element differed by 0.01 e in the median, and by about 0.3 e at most, in perchlorates, where our DFT code's match a calculation with all the electrons."}, "notes": ["A Bader charge is not an oxidation state: in a salt it's usually smaller, and in an alloy it also counts how the atoms share the space.", "Our own script averages the atoms' charges, and gives any maximum of the density on a bond between two like atoms of a non-metal or metalloid to those atoms.", "Electrons between the atoms, as in an electride, count as an atom's unless the density has a maximum there."], "values": {"mean_charges_e": {"Y": 1.39, "Mg": 1.42, "Ga": -1.41}, "mean_basin_volumes_Å3": {"Y": 16.6, "Mg": 7.5, "Ga": 28.5}}, "structure": {"cell": {"a": 4.408, "c": 4.17}, "sites": [["Y", "1a", 0, 0, 0], ["Mg", "1c", 0.5, 0.5, 0], ["Ga", "2e", 0, 0.5, 0.5]], "relaxed_in": "r²SCAN", "starting_structure": "a calculated one from the Alexandria database"}, "ground_state": {"method": "r²SCAN", "program": "our DFT code", "energy_above_hull_meV_per_atom": 80, "magnetic_order": "none"}, "run_times": {"this_property": ["Our DFT code, r²SCAN single point with Bader charges (4 atoms, 2,592 k-points): 18 s on 4 vCPUs (AMD EPYC)."]}}